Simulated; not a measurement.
{"material": "P4₂/mnm IrO₂(100) on Pmn2₁ WTe₂(001)", "family": "joints between two conductors", "design": {"substrate": "WTe2", "film": "IrO2", "fit": 1}, "method": "One abrupt interface between two stoichiometric slabs in vacuum, at 0 K, with the film strained to the substrate. Indices are on the axes of each space group's standard setting. Each crystal was relaxed beforehand in r²SCAN+rVV10 in VASP. The learned potential PET-MAD ranked its faces and endings, and with D3 chose the arrangement, and but for magnetic metals and some other magnets set the film's thinning and inner displacements and each slab's far face, which DFT holds as they are. r²SCAN+rVV10 in our DFT code (PAW, 480 eV, dipole correction) relaxed up to 6 Å on each side of the interface, and the same atoms of each slab alone, for up to three pairs of endings. The values are those of the pair with the highest work of separation less the cost of its two cuts, which is the potential's less what the bare slabs gain in DFT.", "check_against_measurements": {"summary": "The works were compared with published values for 30 pairs. The 6 pairs of solid elements, whose values rest on estimated surface energies, were 0.27 J/m² off (root mean square), but the 24 of a metal on a carbide, nitride or boride, mostly measured as liquid drops and then raised by 28% (the median by which the solid metals' calculated surface energies exceed their liquids' measured surface tensions), were 1.3 J/m² too high on average, and their differences hardly beat predicting none (1.15 against 1.26 J/m²). The work functions of 41 faces, nearly all of elements, were 0.31 eV off, and 0.11 eV too low on average. Works between other compounds, and the distance, are unchecked. About a fifth of the library was added after this comparison: most of its magnets, ordered alloys and semimetals, every crystal of over 24 atoms, and those with Pr, Nd or a noble gas.", "properties": {"work of separation": {"bar": "missed, with an error in a change of 1.18 J/m², against a bar of 0.45 and 1.44 for predicting no change", "least_change_taken_as_resolved": "1.45 J/m²"}, "contact potential": {"bar": "missed, with an error in a change of 0.41 eV, against a bar of 0.30 and 0.82 for predicting no change", "least_change_taken_as_resolved": "0.45 eV"}}}, "warnings": ["Nothing tests how far the two crystals would react in time, or whether this interface could be grown. Other faces, endings or oxygen contents can give very different values."], "caution": "Some of these results are doubtful; see the notes after them.", "substrate": {"formula": "WTe2", "space_group": "Pmn2_1", "lattice_lengths_A": [3.497, 6.279, 14.387], "face": "(001)", "cells_in_the_ending": 1, "outer_planes_before_relaxing": "Te, Te at 0.6 Å, W₂ at 2.1 Å", "on_the_relaxed_bare_face": "each element's outermost atom lies at a depth of 0.0 Å for Te and 2.0 Å for W", "bare_work_function_eV": 4.65}, "film": {"formula": "IrO2", "space_group": "P4_2/mnm", "lattice_lengths_A": [4.47, 4.47, 3.159], "face": "(100)", "cells_in_the_ending": 1, "outer_planes_before_relaxing": "O, Ir at 0.9 Å, O at 1.7 Å, O at 2.2 Å", "on_the_relaxed_bare_face": "each element's outermost atom lies at a depth of 0.0 Å for O and 1.0 Å for Ir", "note": "The lattice lengths are the unstrained crystal's, and the bare levels the strained film's.", "bare_work_function_eV": 6.25}, "fit": "6 cells of IrO₂(100) on 4 of WTe₂(001), with [001] along [010], in 87.8 Å² and 156 atoms; the film is strained by +4.3% and −0.6% in the plane and −2.9% along its normal", "values": {"work_of_separation_J_per_m2": 0.6, "shortest_distance_across_A": 2.51, "contact_potential_eV": 1.6}, "standard_errors": {}, "definitions": {"work_of_separation_J_per_m2": "The energy to part the interface into two relaxed slabs, with the film still strained.", "shortest_distance_across_A": "The shortest distance between an atom of the substrate and one of the film.", "contact_potential_eV": "The film's work function less the substrate's, on the bare faces that join."}, "search": ["the learned potential PET-MAD, with D3's dispersion, relaxed 32 placings, and has a work of separation of 0.37 J/m² for this one", "WTe₂ ends, before relaxing and in one cell of its face, in Te, Te at 0.6 Å, W₂ at 2.1 Å", "IrO₂ ends, before relaxing and in one cell of its face, in O, Ir at 0.9 Å, O at 1.7 Å, O at 2.2 Å"], "other_endings": [], "bonding": "shortest distance across 2.51 Å (O–Te, the film's atom first); contacts within 1.17 times their covalent radii and 0.7 Å of both atoms' shortest: Ir–Te 6.8 per nm² at 2.66–3.13 Å", "structure": {"cell_A": [[0.0, 6.279, 0.0], [-13.987, 0.0, 0.0], [0.0, 0.0, 40.32]], "symbols": "Te Te W W Te Te Te Te W W Te Te Te Te W W Te Te Te Te W W Te Te Te Te W W Te Te Te Te W W Te Te Te Te W W Te Te Te Te W W Te Te O Ir O O Ir O O Ir O O Ir O O Ir O O Ir O O Ir O O Ir O O Ir O O Ir O O Ir O O Ir O O Ir O O Ir O O Ir O O Ir O O Ir O O Ir O O Ir O O Ir O O Ir O O Ir O O Ir O O Ir O O Ir O O Ir O O Ir O O Ir O O Ir O O Ir O O Ir O O Ir O O Ir O O Ir O O Ir O O Ir O", "substrate_atoms": 48, "positions_from_the_learned_potential_A": [[-8.73, 1.88, 6.98], [-10.49, 4.99, 7.59], [-10.48, 2.51, 8.96], [-8.74, 0.27, 9.17], [-8.75, 4.06, 10.52], [-10.49, 0.9, 11.14], [-10.47, 4.43, 14.23], [-8.73, 1.35, 14.83], [-8.6, 3.87, 16.12], [-10.6, 6.1, 16.33], [-10.49, 2.34, 17.61], [-8.71, 5.54, 18.21], [-5.24, 1.88, 6.98], [-6.99, 4.99, 7.59], [-6.99, 2.51, 8.96], [-5.25, 0.27, 9.17], [-5.25, 4.06, 10.52], [-6.99, 0.9, 11.14], [-7.0, 4.52, 14.07], [-5.27, 1.38, 14.63], [-5.33, 3.83, 16.06], [-6.86, 6.14, 16.27], [-6.95, 2.31, 17.73], [-5.19, 5.44, 18.24], [-1.74, 1.88, 6.98], [-3.49, 4.99, 7.59], [-3.49, 2.51, 8.96], [-1.75, 0.27, 9.17], [-1.75, 4.06, 10.52], [-3.5, 0.9, 11.14], [-3.49, 4.4, 14.13], [-1.71, 1.34, 14.75], [-1.64, 3.86, 16.05], [-3.6, 6.11, 16.2], [-3.5, 2.32, 17.58], [-1.77, 5.54, 18.1], [-12.23, 1.88, 6.98], [-13.98, 4.99, 7.59], [-13.98, 2.51, 8.96], [-12.24, 0.27, 9.17], [-12.24, 4.06, 10.52], [0.0, 0.9, 11.14], [-13.95, 4.5, 14.05], [-12.21, 1.38, 14.69], [-12.35, 3.84, 16.12], [-13.86, 6.12, 16.25], [-0.0, 2.3, 17.73], [-12.27, 5.44, 18.33], [-8.22, 5.54, 33.34], [-7.7, 0.83, 32.32], [-6.79, 5.54, 31.47], [-9.2, 0.83, 31.12], [-10.0, 5.54, 30.17], [-6.19, 0.83, 29.29], [-8.54, 5.54, 28.87], [-7.67, 0.83, 27.99], [-6.77, 5.54, 27.16], [-9.1, 0.83, 26.66], [-9.99, 5.54, 25.82], [-6.2, 0.83, 24.94], [-8.53, 5.54, 24.52], [-7.67, 0.83, 23.64], [-6.88, 5.54, 22.71], [-9.1, 0.83, 22.33], [-9.99, 5.54, 21.49], [-6.03, 0.85, 20.53], [-3.56, 5.54, 33.34], [-3.03, 0.83, 32.32], [-2.12, 5.54, 31.47], [-4.54, 0.83, 31.12], [-5.34, 5.54, 30.17], [-1.53, 0.83, 29.29], [-3.87, 5.54, 28.87], [-3.0, 0.83, 27.99], [-2.11, 5.54, 27.16], [-4.44, 0.83, 26.66], [-5.33, 5.54, 25.82], [-1.54, 0.83, 24.93], [-3.87, 5.54, 24.5], [-3.0, 0.83, 23.62], [-2.2, 5.54, 22.69], [-4.42, 0.83, 22.29], [-5.37, 5.54, 21.49], [-1.3, 0.84, 20.52], [-12.88, 5.54, 33.34], [-12.36, 0.83, 32.32], [-11.45, 5.54, 31.47], [-13.86, 0.83, 31.12], [-0.67, 5.54, 30.17], [-10.86, 0.83, 29.29], [-13.2, 5.54, 28.87], [-12.33, 0.83, 27.99], [-11.43, 5.54, 27.16], [-13.76, 0.83, 26.66], [-0.67, 5.54, 25.81], [-10.86, 0.83, 24.94], [-13.18, 5.54, 24.51], [-12.31, 0.83, 23.64], [-11.51, 5.54, 22.71], [-13.75, 0.83, 22.32], [-0.66, 5.54, 21.51], [-10.61, 0.84, 20.49], [-8.22, 2.4, 33.34], [-7.7, 3.97, 32.32], [-6.79, 2.4, 31.47], [-9.2, 3.97, 31.12], [-10.0, 2.4, 30.17], [-6.19, 3.97, 29.29], [-8.54, 2.4, 28.87], [-7.67, 3.97, 27.99], [-6.77, 2.4, 27.16], [-9.1, 3.97, 26.66], [-9.99, 2.4, 25.82], [-6.2, 3.97, 24.94], [-8.53, 2.4, 24.52], [-7.67, 3.97, 23.64], [-6.85, 2.4, 22.74], [-9.1, 3.96, 22.33], [-10.02, 2.4, 21.51], [-6.09, 3.94, 20.57], [-3.56, 2.4, 33.34], [-3.03, 3.97, 32.32], [-2.12, 2.4, 31.47], [-4.54, 3.97, 31.12], [-5.34, 2.4, 30.17], [-1.53, 3.97, 29.29], [-3.87, 2.4, 28.87], [-3.0, 3.97, 27.99], [-2.11, 2.4, 27.16], [-4.44, 3.97, 26.66], [-5.33, 2.4, 25.82], [-1.54, 3.97, 24.93], [-3.87, 2.4, 24.5], [-3.0, 3.97, 23.62], [-2.18, 2.4, 22.71], [-4.43, 3.96, 22.3], [-5.38, 2.39, 21.51], [-1.28, 3.97, 20.51], [-12.88, 2.4, 33.34], [-12.36, 3.97, 32.32], [-11.45, 2.4, 31.47], [-13.86, 3.97, 31.12], [-0.67, 2.4, 30.17], [-10.86, 3.97, 29.29], [-13.2, 2.4, 28.87], [-12.33, 3.97, 27.99], [-11.43, 2.4, 27.16], [-13.76, 3.97, 26.66], [-0.67, 2.4, 25.81], [-10.86, 3.97, 24.94], [-13.18, 2.4, 24.51], [-12.31, 3.97, 23.64], [-11.52, 2.4, 22.71], [-13.74, 3.97, 22.32], [-0.68, 2.4, 21.5], [-10.61, 3.96, 20.49]], "relaxed_positions_A": [[-8.73, 1.88, 6.98], [-10.49, 4.99, 7.59], [-10.48, 2.51, 8.96], [-8.74, 0.27, 9.17], [-8.75, 4.06, 10.52], [-10.49, 0.9, 11.14], [-10.59, 4.45, 14.32], [-8.85, 1.3, 14.89], [-8.79, 3.81, 16.21], [-10.61, 6.02, 16.53], [-10.46, 2.25, 17.79], [-8.73, 5.43, 18.39], [-5.24, 1.88, 6.98], [-6.99, 4.99, 7.59], [-6.99, 2.51, 8.96], [-5.25, 0.27, 9.17], [-5.25, 4.06, 10.52], [-6.99, 0.9, 11.14], [-7.1, 4.42, 14.17], [-5.35, 1.31, 14.7], [-5.29, 3.76, 16.08], [-7.02, 6.04, 16.36], [-7.03, 2.23, 17.68], [-5.17, 5.41, 18.16], [-1.74, 1.88, 6.98], [-3.49, 4.99, 7.59], [-3.49, 2.51, 8.96], [-1.75, 0.27, 9.17], [-1.75, 4.06, 10.52], [-3.5, 0.9, 11.14], [-3.53, 4.34, 14.08], [-1.75, 1.32, 14.75], [-1.83, 3.77, 16.12], [-3.54, 6.07, 16.17], [-3.61, 2.22, 17.72], [-1.96, 5.42, 18.21], [-12.23, 1.88, 6.98], [-13.98, 4.99, 7.59], [-13.98, 2.51, 8.96], [-12.24, 0.27, 9.17], [-12.24, 4.06, 10.52], [0.0, 0.9, 11.14], [-14.0, 4.41, 14.24], [-12.29, 1.34, 14.95], [-12.34, 3.81, 16.32], [-14.08, 6.03, 16.42], [-0.06, 2.22, 17.83], [-12.46, 5.43, 18.5], [-8.03, 5.48, 32.69], [-7.51, 0.77, 31.67], [-6.6, 5.48, 30.82], [-9.01, 0.77, 30.47], [-9.81, 5.48, 29.52], [-6.0, 0.77, 28.64], [-8.35, 5.48, 28.23], [-7.48, 0.77, 27.34], [-6.58, 5.48, 26.51], [-8.91, 0.76, 26.01], [-9.81, 5.47, 25.18], [-6.05, 0.76, 24.34], [-8.39, 5.47, 23.83], [-7.48, 0.76, 23.0], [-6.54, 5.48, 22.26], [-8.85, 0.78, 21.6], [-9.82, 5.48, 20.85], [-6.17, 0.8, 20.13], [-3.37, 5.48, 32.69], [-2.85, 0.77, 31.67], [-1.94, 5.48, 30.82], [-4.35, 0.77, 30.47], [-5.15, 5.48, 29.52], [-1.34, 0.77, 28.64], [-3.69, 5.48, 28.23], [-2.82, 0.77, 27.34], [-1.92, 5.48, 26.51], [-4.25, 0.76, 26.01], [-5.14, 5.47, 25.17], [-1.39, 0.76, 24.33], [-3.73, 5.48, 23.8], [-2.81, 0.77, 22.96], [-1.89, 5.47, 22.16], [-4.19, 0.77, 21.56], [-5.21, 5.47, 20.82], [-1.36, 0.76, 20.12], [-12.69, 5.48, 32.69], [-12.17, 0.77, 31.67], [-11.26, 5.48, 30.82], [-13.67, 0.77, 30.47], [-0.48, 5.48, 29.52], [-10.67, 0.77, 28.64], [-13.01, 5.48, 28.23], [-12.14, 0.77, 27.34], [-11.24, 5.48, 26.51], [-13.57, 0.76, 26.01], [-0.49, 5.47, 25.17], [-10.7, 0.76, 24.37], [-13.05, 5.47, 23.84], [-12.12, 0.76, 23.02], [-11.16, 5.47, 22.29], [-13.46, 0.77, 21.62], [-0.4, 5.47, 20.88], [-10.84, 0.75, 20.2], [-8.03, 2.34, 32.69], [-7.51, 3.91, 31.67], [-6.6, 2.34, 30.82], [-9.01, 3.91, 30.47], [-9.81, 2.34, 29.52], [-6.0, 3.91, 28.64], [-8.35, 2.34, 28.23], [-7.48, 3.91, 27.34], [-6.58, 2.34, 26.51], [-8.91, 3.9, 26.01], [-9.81, 2.33, 25.18], [-6.05, 3.91, 24.34], [-8.39, 2.34, 23.83], [-7.48, 3.91, 22.99], [-6.54, 2.34, 22.24], [-8.84, 3.89, 21.58], [-9.87, 2.33, 20.86], [-6.18, 3.87, 20.12], [-3.37, 2.34, 32.69], [-2.85, 3.91, 31.67], [-1.94, 2.34, 30.82], [-4.35, 3.91, 30.47], [-5.15, 2.34, 29.52], [-1.34, 3.91, 28.64], [-3.69, 2.34, 28.23], [-2.82, 3.91, 27.34], [-1.92, 2.34, 26.51], [-4.25, 3.9, 26.01], [-5.15, 2.33, 25.17], [-1.39, 3.9, 24.33], [-3.72, 2.34, 23.8], [-2.81, 3.9, 22.96], [-1.85, 2.34, 22.21], [-4.2, 3.9, 21.57], [-5.19, 2.33, 20.85], [-1.35, 3.9, 20.12], [-12.69, 2.34, 32.69], [-12.17, 3.91, 31.67], [-11.26, 2.34, 30.82], [-13.67, 3.91, 30.47], [-0.48, 2.34, 29.52], [-10.67, 3.91, 28.64], [-13.01, 2.34, 28.23], [-12.14, 3.91, 27.34], [-11.24, 2.34, 26.51], [-13.57, 3.9, 26.01], [-0.49, 2.33, 25.17], [-10.71, 3.91, 24.37], [-13.04, 2.33, 23.84], [-12.13, 3.9, 23.02], [-11.18, 2.33, 22.28], [-13.46, 3.89, 21.62], [-0.44, 2.33, 20.81], [-10.82, 3.92, 20.16]], "largest_force_eV_per_A": 0.078}, "notes_on_the_results": {"warnings": ["WTe₂ has few states at its Fermi level, which its faces, strain or doping can therefore move, and it's calculated without spin–orbit coupling."]}, "run_times": ["structure search with the learned potential PET-MAD and D3 (156 atoms): 285 s on 16 vCPUs (Intel Xeon).", "r²SCAN+rVV10 relaxation of a slab in our DFT code, 4 runs (48 to 156 atoms): 104 to 2,470 s each on 16 vCPUs (AMD EPYC, Intel Xeon).", "r²SCAN+rVV10 single point of a slab in our DFT code, 2 runs (108 to 156 atoms): 106 to 464 s each on 60 vCPUs (Intel Xeon).", "r²SCAN+rVV10 single point of a slab in our DFT code (48 atoms): 102 s on 16 vCPUs (AMD EPYC)."]}